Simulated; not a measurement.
{"formula": "C15H12ClFN2O5", "space_group": "P-1", "property": "spin–orbit splittings at the band edges", "method": {"name": "r²SCAN with spin–orbit coupling", "program": "dft", "known_error": "In our tests on 11 semiconductors with no atom heavier than tellurium, r²SCAN's split-off energies were typically 5% under the measured ones (in Carrier and Wei, arXiv:cond-mat/0403409), while its gaps are usually too narrow, and its spin splittings have had only one test against measurement (Sakano et al., arXiv:1205.3005)."}, "notes": ["The bands, and so the gap, were made self-consistent with spin–orbit coupling, with no atom moved.", "The crystal has an inversion, which with time reversal keeps every level twofold, so no band's spins are split.", "Coordinates of k are in the reciprocal axes of the conventional cell.", "The remaining notes are on the crystal's structure and ground state.", "In a crystal of molecules, the gap in r²SCAN+rVV10 was typically 35 to 45% narrower than by G₀W₀ in our tests."], "values": {"r²SCAN_gap_without_the_coupling_eV": 2.14, "r²SCAN_gap_with_the_coupling_eV": 2.14, "valence_top_at": "zone-boundary point k = (0.5, 0, 0)", "conduction_bottom_at": "zone-boundary point k = (0, 0.5, 0.5)", "valence_spin_splitting_meV": 0, "valence_spin_splitting_coefficient_α_eV_Å": 0, "conduction_spin_splitting_meV": 0, "conduction_spin_splitting_coefficient_α_eV_Å": 0}, "structure": {"cell": {"a": 7.9, "b": 8.639, "c": 10.501, "alpha": 87.68, "beta": 81.9, "gamma": 79.07}, "sites": [["C", "2i", 0.0087, 0.2479, 0.3536], ["C", "2i", 0.1014, 0.079, 0.3535], ["C", "2i", 0.2142, 0.5823, 0.518], ["C", "2i", 0.2332, 0.5359, 0.0083], ["C", "2i", 0.2222, 0.1255, 0.7543], ["C", "2i", 0.2715, 0.68, 0.96], ["C", "2i", 0.3006, 0.3999, 0.9371], ["C", "2i", 0.3523, 0.5746, 0.4064], ["C", "2i", 0.3753, 0.6883, 0.845], ["C", "2i", 0.3531, 0.0653, 0.6411], ["C", "2i", 0.4083, 0.7107, 0.3636], ["C", "2i", 0.406, 0.4054, 0.8174], ["C", "2i", 0.4113, 0.1267, 0.7556], ["C", "2i", 0.4449, 0.553, 0.7739], ["C", "2i", 0.4342, 0.4282, 0.3446], ["H", "2i", 0.0142, -0.0028, 0.3452], ["H", "2i", 0.0482, 0.7191, 0.7349], ["H", "2i", 0.0964, 0.3273, 0.3669], ["H", "2i", 0.1599, 0.051, 0.4416], ["H", "2i", 0.1387, 0.2375, 0.7398], ["H", "2i", 0.2046, 0.0627, 0.2716], ["H", "2i", 0.1644, 0.0442, 0.8203], ["H", "2i", 0.3591, 0.8192, 0.415], ["H", "2i", 0.4098, 0.7986, 0.8089], ["H", "2i", 0.3521, 0.1409, 0.5561], ["H", "2i", 0.3914, 0.9397, 0.6253], ["H", "2i", 0.4821, 0.0442, 0.8186], ["O", "2i", 0.1308, 0.7315, 0.5395], ["O", "2i", 0.1207, 0.2331, 0.0314], ["O", "2i", 0.1785, 0.4702, 0.5829], ["O", "2i", 0.3998, 0.1569, 0.0233], ["O", "2i", 0.4082, 0.2958, 0.3801], ["N", "2i", 0.2704, 0.2507, 0.0005], ["N", "2i", 0.472, 0.2762, 0.7393], ["Cl", "2i", 0.1165, 0.5316, 0.1575], ["F", "2i", 0.2114, 0.8087, 0.0301]], "relaxed_in": "r²SCAN+rVV10", "starting_structure": "a measured one from the Crystallography Open Database"}, "ground_state": {"method": "r²SCAN+rVV10", "program": "dft", "energy_above_hull_meV_per_atom": 399, "magnetic_order": "none"}, "notes_on_the_results": {"notes": ["Without the coupling, neither edge is a threefold level that lies clear of the other bands, so no split-off energy is given.", "The remaining notes are on the crystal's structure and ground state.", "Its volume ends 9% smaller than in the measured structure from which it began. The calculation leaves out thermal and zero-point expansion."]}, "run_times": {"this_property": ["r²SCAN single point, 2 runs (72 atoms): 13 s (18 k-points) and 16 s (60 k-points) on 16 vCPUs.", "r²SCAN single point with band energies, 3 runs (72 atoms, 18 k-points): from 16 s (bands at 45 k-points) to 58 s (bands at 66 k-points) on 16 vCPUs, summing to 98 s.", "r²SCAN+SOC single point with band energies (72 atoms, 18 k-points, with a search for the band edges over many further k-points): 31 s on 16 vCPUs (AMD EPYC).", "Together these used 42 vCPU-minutes."]}}